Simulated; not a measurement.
{"formula": "CsGeI3", "space_group": "R3m", "property": "an insulator's band gap by Slater's half-occupation idea, a semilocal stand-in for GW", "method": {"name": "the DFT-1/2 method, starting from the crystal as relaxed in r²SCAN+rVV10", "program": "VASP 6.6.1; Quantum ESPRESSO 7.5 for the free atoms' tabulated potentials", "run_in": "PBEsol-1/2", "in_general": "Ferreira, Marques and Teles's method (2008) adds to PBEsol the change in an atom's potential on losing half an electron, cut off to give the widest gap. It is self-consistent, without spin–orbit coupling. Against Tran and Blaha's measured gaps (2017), ours average 0.3 eV too wide for 32 semiconductors (at worst 1.0), and too narrow for five wide-gap oxides (0.5), seven wide-gap halides (1.0), and copper(I) oxide and halides (0.9). Quantum ESPRESSO's atomic code gives that change in the potential, and VASP the levels. Our own scripts trim the change, add it to the PAW data, choose the shells and radii, and find the band edges.", "caveats": ["Its base functional and its rule for d shells were kept here partly because the alternatives overshot measured gaps further, and this crystal may have been among those compared."]}, "structure": {"cell": {"a": 8.322, "c": 10.51}, "sites": [["Cs", "3a", 0, 0, 0], ["Ge", "3a", 0, 0, 0.4682], ["I", "9b", 0.1657, 0.8343, 0.3367]], "relaxed_in": "r²SCAN+rVV10", "starting_structure": "a measured one from the Crystallography Open Database"}, "values": {"band_gap_in_PBEsol-1/2_in_eV": 1.75, "excess_of_the_least_direct_gap_over_the_band_gap_in_PBEsol-1/2_in_eV": 0}, "notes_on_the_results": {"notes": ["Band gap in PBEsol-1/2, by VASP, on the structure that r²SCAN+rVV10 gave: 1.75 eV, direct, at the zone-boundary point k = (0, 0, 1.5). Here k is in the reciprocal axes of the conventional cell.", "In plain PBEsol, the valence top's projection on the atoms' orbitals is 56% I p and 43% Ge s. Half an electron was taken from each of I 5p and Ge 4s.", "The radii were scanned on a coarser k-mesh, where plain PBEsol gives a gap of 0.69 eV. With I 5p's potential cut off at 1.67, 1.95 and 2.28 Å, the gap is 1.65, 1.76 and 1.62 eV, against 0.94 without it, so 1.93 Å was taken, at the peak of a curve through those. With Ge 4s's potential cut off at 0.85, 1.00 and 1.17 Å, the gap is 1.72, 1.76 and 1.72 eV, against 1.49 without it, so 1.00 Å was taken.", "With the correction, the projection is 58% I p and 41% Ge s at the valence top, and 79% Ge p at the conduction bottom.", "Band gap in r²SCAN+rVV10 itself, by our DFT code in the ground state: 0.83 eV, direct, at the zone-boundary point k = (0, 0, 1.5)."]}, "run_times": {"this_calculation": ["VASP, PBEsol-1/2 ground state and band-edge search, with the coarser runs that choose the correction (5 atoms, 108 k-points): 2.5 min on 16 vCPUs (Intel Xeon)."]}}